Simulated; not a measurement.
{"formula": "Li8Nb2O9", "space_group": "P-1", "property": "point defect", "of": {"defect": "Li vacancy", "site": ["Li", "2i", 0.4496, 0.1246, 0.261]}, "method": {"name": "HSE06 supercell at one k-point, with the atoms held where r²SCAN left them after a search in PBEsol, and corrected for its size", "program": "VASP 6.6.1, with our DFT code for the band gap and the permittivities, and pydefect 0.10.1 for the correction", "known_error": "This sort of defect wasn't checked systematically, but donors' levels deeper than 0.1 eV were 0.3 eV from measured ones on average, and anion vacancies' 0.5 eV; it binds localised holes less deeply than our study in r²SCAN, by up to 2 eV in the widest gaps."}, "notes": ["Charges from +3 to −1 were calculated, in a supercell of 152 atoms whose images lie 8.8 Å apart. There, at one mean-value k-point, away from Γ, VASP relaxed 17 defect structures with PBEsol, and then, with r²SCAN, the best at each charge that the defect held. A relaxation stops, often at its first step in the second functional, once it is predicted to gain under 4 meV more in the first or 8 meV in the second, and that gain is counted. One that runs out of steps may have up to 50 meV left. The size correction (after Kumagai and Oba) uses a static permittivity of 18 to 21 by axis. Of three sites it is on the one that is lowest at a charge of −1, by 0.16 and 0.17 eV in PBEsol. Its other charges were started only there, and on another site its levels may differ. Of the 16 sites that Li has, only three were calculated.", "Only the nearest neighbours are listed, so longer bonds may be left out.", "In such a compound of Nb, HSE06's gap may be too wide as well as too narrow, and the levels' depths err with it.", "The remaining notes are on the crystal's structure and ground state.", "In a wide-gap oxide of Ti, V, Nb, Ta, Mo or W, the gap in r²SCAN is typically 0 to 15% below the measured edge of absorption, by our tests."], "caution": "Some of these results are doubtful; see the notes after them.", "values": {"host_band_gap_eV": 4.94, "stable_charges": null, "transition_levels": [{"charges": "+2/+1", "above_valence_band_eV": null, "below_conduction_band_eV": null}, {"charges": "+1/-1", "above_valence_band_eV": null, "below_conduction_band_eV": null}]}, "structure": {"cell": {"a": 5.845, "b": 8.763, "c": 15.144, "alpha": 87.15, "beta": 79.16, "gamma": 70.65}, "sites": [["Li", "2i", 0.0216, 0.1257, 0.0429], ["Li", "2i", 0.0672, 0.6216, 0.462], ["Li", "2i", 0.0913, 0.8776, 0.7368], ["Li", "2i", 0.0957, 0.4083, 0.1429], ["Li", "2i", 0.1705, 0.6239, 0.2383], ["Li", "2i", 0.1751, 0.8702, 0.5372], ["Li", "2i", 0.2056, 0.3732, 0.9605], ["Li", "2i", 0.2445, 0.909, 0.3459], ["Li", "2i", 0.2856, 0.6274, 0.0498], ["Li", "2i", 0.2897, 0.3758, 0.7625], ["Li", "2i", 0.3297, 0.1289, 0.4456], ["Li", "2i", 0.3684, 0.8394, 0.1599], ["Li", "2i", 0.416, 0.3789, 0.5235], ["Li", "2i", 0.4395, 0.8771, 0.9781], ["Li", "2i", 0.4496, 0.1246, 0.261], ["Li", "2i", 0.4741, 0.6589, 0.6483], ["Nb", "2i", 0.0065, 0.3735, 0.3498], ["Nb", "2i", 0.1413, 0.1245, 0.8565], ["Nb", "2i", 0.2426, 0.1274, 0.6385], ["Nb", "2i", 0.3924, 0.6237, 0.8553], ["O", "2i", 0.0229, 0.3555, 0.8567], ["O", "2i", 0.0367, 0.1369, 0.5546], ["O", "2i", 0.0422, 0.8739, 0.2523], ["O", "2i", 0.1005, 0.6342, 0.9404], ["O", "2i", 0.1034, 0.3764, 0.6574], ["O", "2i", 0.1302, 0.1431, 0.3436], ["O", "2i", 0.1462, 0.8877, 0.0629], ["O", "2i", 0.193, 0.6235, 0.7494], ["O", "2i", 0.2053, 0.3842, 0.4365], ["O", "2i", 0.2638, 0.8731, 0.8429], ["O", "2i", 0.2775, 0.6142, 0.5593], ["O", "2i", 0.3094, 0.3725, 0.2471], ["O", "2i", 0.3401, 0.113, 0.9437], ["O", "2i", 0.359, 0.8961, 0.643], ["O", "2i", 0.4217, 0.364, 0.0563], ["O", "2i", 0.4238, 0.1251, 0.7506], ["O", "2i", 0.4747, 0.8575, 0.441], ["O", "2i", 0.4882, 0.6059, 0.1558]], "relaxed_in": "r²SCAN", "starting_structure": "a calculated one from the Materials Project"}, "ground_state": {"method": "r²SCAN", "program": "our DFT code", "energy_above_hull_meV_per_atom": 0, "magnetic_order": "none"}, "notes_on_the_results": {"notes": ["VASP then ran HSE06 on four of the defect's structures and on the perfect cell, with the atoms held. Those are the states that were stable in r²SCAN or might become so, and the hybrid hasn't tested any other charge. The valence-band top is the perfect cell's highest level, moved by r²SCAN's step from its k-point to the true top, and the gap of 4.9 eV is HSE06's by our DFT code.", "The study in r²SCAN has these doubts. The closed shell at a charge of +1 came out unstable beside a stable open one, from whose structure it wasn't started. So a lower form or spin of it may have been missed, and its energy and levels aren't settled. By this method a hole also traps itself in the perfect crystal, by 0.84 eV, so no more than the rest of its depth binds it to the defect. The hybrid ran only on its structures, so a level beside a charge of +1 isn't settled here either.", "As the Fermi level rises through the gap, the defect's charge seems to go from +2 to +1, then −1. (+2/+1) isn't settled, and came out 0.83 eV above the valence-band top and 4.11 eV below the conduction-band bottom. (+1/−1) isn't settled, and came out 1.10 eV above the valence-band top and 3.84 eV below the conduction-band bottom. It takes more than one electron at once, but there the charge 0 lies 0.09 eV higher, so near that a negative U isn't shown.", "Counting from the valence-band top, the study from r²SCAN's energies, in the same gap, has (+2/0) unsettled at 0.71 eV; (0/−1) at 1.46 eV. That study's energy at a charge of 0 isn't plain r²SCAN's, whose self-interaction tends to spread a carrier. The trapped hole's energy is taken from its orbital, as calculated in the same structure without that carrier. Not all of that study's levels are settled.", "At a charge of −1, its 5 nearest O (at first 1.96 to 2.08 Å away) move about 0.1 Å outwards. At a charge of +1, one O atom nearby moves 1.2 Å towards the site, and then has 1 O at 1.52 Å. At a charge of +2, with one unpaired electron and 86% of the atoms' spin on two O, one O atom nearby moves 1.5 Å towards the site, and then has 1 O at 1.36 Å.", "At a charge of +2, HSE06 leaves a force of 1.2 eV/Å, net of any in the perfect cell, on an atom, so that state might gain up to some tenths of an eV by relaxing. With self-interaction taken out, the study in r²SCAN traps a hole 1.46 eV from the valence-band top, at a charge of 0. Methods can differ by half an eV or more on such a carrier, even on one structure."]}, "run_times": {"this_property": ["Our DFT code, r²SCAN single point (76 atoms, 16 k-points): 25 s on 4 vCPUs (Intel Xeon 6975P-C).", "Our DFT code, HSE06 single point with band energies (76 atoms, 12 k-points, bands at 3 k-points): 5.0 min on 32 vCPUs (Intel Xeon).", "Our DFT code, r²SCAN single point with band energies (76 atoms, 30 k-points, bands at 4 k-points): 11 s on 16 vCPUs (AMD EPYC).", "Our DFT code, r²SCAN DFPT Γ-point phonons, permittivity and Born charges with their ground state (76 atoms, 16 k-points, further k-points of its own for the field's response): 13 s on one H100 GPU.", "pydefect, finite-size charge corrections, 30 runs: 2 to 6 s each on 4 vCPUs, summing to 89 s.", "Its runs, timed or not, include those on the perfect crystal, and the semilocal search for the defect's structures."]}}